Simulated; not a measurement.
{"formula": "Rb7NaSi8", "space_group": "Pa-3", "property": "orbital make-up of the electronic states", "method": {"name": "r²SCAN, with Löwdin's projections of the states", "program": "our DFT code", "known_error": "In our tests on 61 crystals, our DFT code and VASP agreed within 0.05 eV on a centre and 1 point on a share nine times in ten, but another choice of orbitals often changes a share by 10 to 60% of itself, and typically moves a centre by 0.1 eV, or by 0.3 for an early metal's d and 0.7 for a metal's p."}, "notes": ["Our DFT code projects the states on free atoms' orbitals, made orthogonal by Löwdin's method, and our own script averages over energy, so counts and shares are approximate.", "A shell's centre is the mean energy of the middle 80% of its filled states, over all its element's atoms, and its marks are the means around their 10% and 90% points. Its count includes its share of the bonds, so a formally empty shell has one too.", "Energies are from the valence-band top, and states are counted down to −17 eV. A shell may have gaps between its marks, so its centre is a mean and needn't be a level. Weight in a distant band can pull a mark far out, and the centre too.", "The shares of the highest filled and the lowest empty state are means over any states that are degenerate with them. Those within 0.3 eV can differ, since a flatter band nearby can outweigh that state.", "These states are calculated without spin–orbit coupling, which would split Rb 4p.", "The remaining notes are on the crystal's structure and ground state.", "The gap in r²SCAN is typically 20 to 30% too narrow, by our tests."], "caution": "Some of these results are doubtful; see the notes after them.", "structure": {"cell": {"a": 13.074}, "sites": [["Rb", "4a", 0, 0, 0], ["Rb", "24d", 0.042, 0.2254, 0.3132], ["Na", "4b", 0.5, 0.5, 0.5], ["Si", "8c", 0.3017, 0.3017, 0.3017], ["Si", "24d", 0.0616, 0.7013, 0.9231]], "relaxed_in": "r²SCAN", "starting_structure": "a calculated one from the Materials Project"}, "values": {"filled_shells": {"Rb 4p": {"electrons_per_atom": 6.0, "centre_eV": -11.73, "lower_mark_eV": -12.3, "upper_mark_eV": -11.5}, "Si 3p": {"electrons_per_atom": 3.1, "centre_eV": -1.35, "lower_mark_eV": -6.5, "upper_mark_eV": -0.1}}, "shares_within_0.3_eV_of_the_valence_band_top_percent": {"Si 3p": 93, "the rest": 7}, "shares_within_0.3_eV_of_the_conduction_band_bottom_percent": {"Si 3p": 21, "the rest": 79}, "shares_of_the_highest_filled_state_percent": {"Si 3p": 95, "the rest": 5}, "shares_of_the_lowest_empty_state_percent": {"Si 3p": 20, "the rest": 80}}, "ground_state": {"method": "r²SCAN", "program": "our DFT code", "energy_above_hull_meV_per_atom": 0, "magnetic_order": "none"}, "notes_on_the_results": {"notes": ["The highest energy at which Rb 4p holds most of the states is −11.44 eV, and the next band begins 0.95 eV above that.", "The rest of the states lies in shells that aren't named, such as most elements' outer s, or in no orbital, as between the atoms. At the conduction-band bottom it is so large that the named shells are a poor description. Most metals' empty p shells aren't projected on, so their neighbours' counts and shares take in part of that weight."]}, "run_times": {"this_property": ["Our DFT code, r²SCAN single point with density of states (64 atoms, 3×3×3 k-mesh, 5×5×5 k-mesh for the density of states): 3.9 min on 16 vCPUs (Intel Xeon)."]}}